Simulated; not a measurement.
{"formula": "Ta10SeS3", "space_group": "P4mm", "property": "relaxed structure and formation energy", "method": {"name": "r²SCAN+rVV10", "program": "dft", "known_error": "On layered crystals in our tests, it missed measured formation enthalpies by 0.08 eV per atom and volumes by 1.9% on average. Its competing phases and elements may have used any of our builds. Put on one zero, their energies agreed within 0.13 meV per atom in nine of ten, but about one magnetic run in fifty ended in another state."}, "notes": ["The values with spin–orbit coupling rest on a further run, with no atom moved. All the others leave it out.", "The hull is built from a list of measured and predicted phases of these elements, in the same method. Most of those were relaxed by a learned potential and then loosely by DFT, which in a few left the potential's cell as it was.", "In our tests the cohesive energies of 22 transition metals missed by 0.4 eV per atom on average, and a compound carries its elements' errors in proportion.", "The states at the Fermi level are averaged over about 0.1 eV.", "A label such as Ta1 counts that element's sites, in the structure's order.", "The formation energy is relative to bcc Ta, trigonal Se and orthorhombic S₈.", "Our list of phases has no other structure of this formula, so none was compared."], "structure": {"cell": {"a": 3.309, "c": 22.229}, "sites": [["Ta", "1a", 0, 0, 0], ["Ta", "1a", 0, 0, 0.1453], ["Ta", "1a", 0, 0, 0.4109], ["Ta", "1a", 0, 0, 0.5616], ["Ta", "1a", 0, 0, 0.7108], ["Ta", "1b", 0.5, 0.5, 0.0726], ["Ta", "1b", 0.5, 0.5, 0.2232], ["Ta", "1b", 0.5, 0.5, 0.4889], ["Ta", "1b", 0.5, 0.5, 0.634], ["Ta", "1b", 0.5, 0.5, 0.9252], ["Se", "1a", 0, 0, 0.8697], ["S", "1a", 0, 0, 0.2666], ["S", "1b", 0.5, 0.5, 0.3677], ["S", "1b", 0.5, 0.5, 0.7548]], "relaxed_in": "r²SCAN+rVV10", "before_relaxation": {"source": "a calculated one from the Alexandria database", "space_group": "P4mm", "cell": {"a": 3.334, "c": 22.721}, "sites": [["Ta", "1a", 0, 0, 0], ["Ta", "1a", 0, 0, 0.1427], ["Ta", "1a", 0, 0, 0.4054], ["Ta", "1a", 0, 0, 0.5538], ["Ta", "1a", 0, 0, 0.6997], ["Ta", "1b", 0.5, 0.5, 0.0713], ["Ta", "1b", 0.5, 0.5, 0.2195], ["Ta", "1b", 0.5, 0.5, 0.4823], ["Ta", "1b", 0.5, 0.5, 0.6248], ["Ta", "1b", 0.5, 0.5, 0.9272], ["Se", "1a", 0, 0, 0.871], ["S", "1a", 0, 0, 0.2626], ["S", "1b", 0.5, 0.5, 0.3624], ["S", "1b", 0.5, 0.5, 0.7447]]}}, "values": {"formation_energy_eV_per_atom": -0.569, "energy_above_hull_meV_per_atom": 30, "cohesive_energy_eV_per_atom": 7.38, "band_gap_eV": 0.0, "states_at_fermi_level_per_eV_per_atom": 0.46, "unenhanced_sommerfeld_coefficient_mJ_per_K2_per_mol_of_atoms": 1.08, "density_g_per_cm3": 13.54, "volume_Å3_per_atom": 17.38, "magnetic_order": "none", "formation_energy_with_spin_orbit_eV_per_atom": -0.573, "band_gap_with_spin_orbit_eV": 0.0, "states_at_fermi_level_with_spin_orbit_per_eV_per_atom": 0.44, "dimensions_of_bonding": 2, "is_polar": true, "nearest_neighbours_Å": {"Ta–S": 2.53, "Ta–Se": 2.64, "Ta–Ta": 2.84}, "neighbours": {"Ta1": "13 Ta (8 at 2.84 to 2.87 and 5 at 3.23 to 3.31 Å) and 1 Se at 2.90 Å", "Ta2, Ta8 and Ta9": "1 S at 2.68 to 2.70 Å and 13 Ta at 2.84 to 3.31 Å", "Ta3 and Ta7": "5 S (4 at 2.53 and 1 at 3.21 Å) and 9 Ta (4 at 2.91 and 5 at 3.31 to 3.35 Å)", "Ta4 and Ta6": "14 Ta (8 at 2.84 and 6 at 3.28 to 3.35 Å)", "Ta5": "4 S at 2.54 Å and 9 Ta (4 at 2.90, 4 at 3.31 and 1 at 3.32 Å)", "Ta10": "4 Se at 2.64 Å and 9 Ta (4 at 2.87, 1 at 3.28 and 4 at 3.31 Å)", "Se": "5 Ta (4 at 2.64 and 1 at 2.90 Å)", "S1 and S2": "6 Ta (5 at 2.53 to 2.70 and 1 at 3.21 Å)", "S3": "5 Ta (4 at 2.54 and 1 at 2.68 Å)"}, "lowest_mixture_of_other_formulas": [{"formula": "Ta3S2", "space_group": "Aem2", "share_of_atoms": 0.436, "formation_energy_eV_per_atom": -0.89, "structure_is_from": "the Materials Project"}, {"formula": "Ta3Se", "space_group": "P4/nmm", "share_of_atoms": 0.286, "formation_energy_eV_per_atom": -0.413, "structure_is_from": "our own calculations"}, {"formula": "Ta6S", "space_group": "P-1", "share_of_atoms": 0.278, "formation_energy_eV_per_atom": -0.333, "structure_is_from": "the Materials Project"}], "energy_above_that_mixture_meV_per_atom": 30}, "notes_on_the_results": {"notes": ["DFT reaches this structure both by itself and after a learned potential has taken the relaxation's first steps. No distortion of lower symmetry was looked for, except any that an order of spins or orbitals brings, so the crystal may be unstable against one.", "Through their 0 to 4 Se and 0 to 5 S, Ta1 to Ta3, Ta5 and Ta7 to Ta10 each share edges with 0 to 8 Ta, and corners with 4 to 9 Ta (Ta–Se/S–Ta 62 to 180°).", "The strongest bonds, judged by their lengths, form layers, and the shortest contact between those is Se–S at 3.46 Å.", "No lower state came from starting with parallel spins."]}, "run_times": {"relaxation_and_ground_state": ["The learned potential PET-MAD, first guess at the structure, which DFT may not use (14 atoms): 22 s on 4 vCPUs (AMD EPYC).", "r²SCAN+rVV10 single point, 5 runs (14 atoms): from 18 s (128 k-points, light settings) to 29 s (128 k-points, spin-polarised, light settings) on 4 vCPUs (AMD EPYC), summing to 2.1 min.", "r²SCAN+rVV10 relaxation, 3 runs (14 atoms): from 16 s (64 k-points, 8 steps) to 25 s (484 k-points, 5 steps) on 16 vCPUs (AMD EPYC), summing to 64 s.", "r²SCAN+rVV10 single point with band energies (14 atoms, 196 k-points, bands at 100 k-points): 18 s on 16 vCPUs (AMD EPYC).", "r²SCAN+rVV10 single point with density of states (14 atoms, 98 k-points, 784-point k-mesh for the density of states): 15 s on 16 vCPUs (AMD EPYC).", "r²SCAN+rVV10+SOC single point with density of states (14 atoms, 98 k-points, 784-point k-mesh for the density of states): 45 s on 16 vCPUs (AMD EPYC).", "Together these used 48 vCPU-minutes."]}}